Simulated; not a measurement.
{"formula": "Ba2I3Br", "space_group": "C2/m", "property": "lattice thermal conductivity", "of": {"temperature_K": 600}, "method": {"name": "the phonons' Boltzmann equation with three-phonon, four-phonon and isotope scattering, and wave-like tunnelling between branches, on forces from r²SCAN+rVV10", "program": "The DFT code, phono3py 4.13 and FourPhonon 1.3, with our own scripts for the force constants", "known_error": "In our tests near 300 K, some in PBEsol, crystals that were too anharmonic for this method or had imaginary modes came out at 0.3 to 4 times the measured value."}, "notes": ["I and Br are ordered here on sites with like surroundings, over which a real sample may mix them at random. The conductivity is the ordered model's. Scattering by disorder is left out, so the disordered alloy's may be several times lower, above all where it mixes unlike masses.", "An element's sites are numbered in the order in which the structure lists them.", "Wavevectors q are in the reciprocal axes of the conventional cell.", "The values leave out spin–orbit coupling.", "The remaining notes are on the crystal's structure and ground state.", "The gap of a halide in r²SCAN+rVV10 is typically 25 to 35% too narrow, by our tests.", "With spin–orbit coupling a gap in r²SCAN+rVV10 is usually too narrow, so it needn't be nearer the real one than the gap without."], "caution": "Some of these results are doubtful; see the notes after them.", "values": {"conductivity_W_per_m_K": null}, "structure": {"cell": {"a": 19.094, "b": 5.235, "c": 12.209, "beta": 113.02}, "sites": [["Ba", "4i", 0.1109, 0, 0.4151], ["Ba", "4i", 0.3598, 0, 0.166], ["I", "4i", 0.162, 0, 0.0283], ["I", "4i", 0.2885, 0, 0.3958], ["I", "4i", 0.4466, 0, 0.7836], ["Br", "4i", 0.0722, 0, 0.6578]], "relaxed_in": "r²SCAN+rVV10", "starting_structure": "a calculated one from the Alexandria database"}, "ground_state": {"method": "r²SCAN+rVV10", "program": "dft", "energy_above_hull_meV_per_atom": 78, "magnetic_order": "none"}, "notes_on_the_results": {"notes": ["The conductivity isn't settled, since in displacements as large as thermal motion's at 600 K the cubic forces are 37.6% of the harmonic ones, and we trust force constants of the lattice at rest only up to 30%. Its phonons' widths are on average 7.8% of their frequencies. The fitted force constants give no imaginary phonon.", "The solution itself came to 0.40 W/(m K), as a mean over directions. That and the figures below may be far off, and count as no values. In our tests, crystals that were too anharmonic mostly came out at 0.4 to 0.9 times their measured conductivities, but CuI at 4 times. The force constants were fitted to the forces in 118 randomly displaced supercells, with Born charges found by perturbation theory with r²SCAN.", "By direction, the solution came to 0.36 W/(m K) along a, 0.48 along b and 0.31 along c, and its principal values are 0.29, 0.43 and 0.48. The lowest lies 23° from c.", "The heat capacity is 0.88 MJ/(m³ K). In displacements as large as classical thermal motion's, the cubic forces are 38% of the harmonic ones. The strongest bonds set that figure, which says little of a loosely held atom. Over all the modes, most of which carry little heat, the phonons' widths are on average 7.8% of their frequencies. Four-phonon collisions make 19% of the scattering of those that carry the heat.", "Half of the heat is carried by phonons below 17 cm⁻¹, and nine tenths below 45, in a spectrum that reaches 137. Half is carried by free paths of over 13 nm, in modes that hold 1.00% of the heat capacity. Half is carried by phonons that are faster than 1.1 km/s, and half by those that live longer than 9.7 ps. These medians follow whichever modes still carry the heat, so more scattering can raise them.", "By frequency, in steps of 10 cm⁻¹ from zero, the shares of the heat are 25, 34, 19, 9, 6, 3 and 1%, with 4% above 70. By branch, counted from the lowest at each wavevector, the first 6 carry 24, 28, 22, 5, 3 and 3%, and the other 30 together 16%.", "These are the 8 modes with the largest shares of the heat on this mesh of 630 wavevectors, each with its number of equivalent wavevectors, its frequency, speed and lifetime, and their joint share: branch 3 at q = (0, 0, 1/7), ×2, 9 cm⁻¹, 2.3 km/s, 41 ps, 2.8%; branch 3 at q = (0, 1/15, 0), ×2, 10 cm⁻¹, 2.2 km/s, 39 ps, 2.5%; branch 2 at q = (0, 1/15, 1/7), ×4, 8 cm⁻¹, 1.3 km/s, 55 ps, 2.2%; branch 3 at q = (0, 1/15, 1/7), ×4, 13 cm⁻¹, 2.1 km/s, 17 ps, 1.8%; branch 1 at q = (0, 1/15, 1/7), ×4, 5 cm⁻¹, 1.2 km/s, 44 ps, 1.6%; branch 2 at q = (0, 1/15, 0), ×2, 6 cm⁻¹, 1.3 km/s, 68 ps, 1.5%; branch 2 at q = (1/3, 1/15, 0), ×4, 10 cm⁻¹, 1.3 km/s, 32 ps, 1.5%; branch 3 at q = (1/3, 1/15, 0), ×4, 17 cm⁻¹, 2.1 km/s, 12 ps, 1.5%. The modes nearest Γ also stand for the longer waves that the mesh misses, so their shares, and those of the lowest frequencies, depend on the mesh. The four-phonon rates are sampled at random, so the lifetime and share of a mode that is scattered mostly that way can be far off.", "It would be 18% higher without four-phonon scattering, the same with one isotope of each element, and 1% lower by relaxation times, which treat every collision as resisting the flow. Tunnelling between modes gives 28% of it, or 0.11 W/(m K), which is left out of the shares of the heat above. Our own correction for the longest sound waves, which phono3py's mesh samples poorly, gives 9% of the conductivity. In grains of 100 nm, whose walls scatter every phonon, it is 0.35 W/(m K), or 87% as much. That includes 0.11 W/(m K) of tunnelling, which was calculated again with the walls' scattering added to the modes' widths. Of the heat in those grains, tunnelling aside, half is carried below 19 cm⁻¹ and nine tenths below 49, and the lowest three branches carry 68%. With tunnelling, the conductivity within such a grain is 0.31 W/(m K) along a, 0.42 along b and 0.27 along c. Tunnelling isn't calculated again for the mean values without four-phonon scattering and with one isotope of each element, but is held at 0.11 W/(m K).", "By the fitted force constants, the lowest optical mode at Γ is 30 cm⁻¹, with 51% of its kinetic energy on I (33% on I3 and 15% on I2) and 44% on Ba (23% on Ba1 and 22% on Ba2); and the lowest mode of the waves that double the cell, at q = (1, 0, 1/2), is 11 cm⁻¹, with 49% of its kinetic energy on I (18% on I1 and 18% on I3), 39% on Ba (20% on Ba2 and 20% on Ba1) and 12% on Br. Under 40 cm⁻¹ the fit can be off by tens of cm⁻¹, and can hide a weak instability. A mode can be low because its atoms are heavy, so these shares needn't show which atom is held most loosely.", "At 600 K its phonons are strongly damped. Heat then also shifts their frequencies, which is left out, and can change the value by a third or more.", "A separate calculation of its harmonic spectrum, by frozen waves, found no imaginary mode at its own wavevectors."]}, "run_times": {"this_property": ["Drawing of randomly displaced supercells: 1 s on 4 vCPUs (AMD EPYC).", "r²SCAN+rVV10 single point, 98 runs: from 12 s (60 atoms, 1 k-point) to 61 s (60 atoms, 6 k-points) on 16 vCPUs (Intel Xeon), summing to 37 min.", "r²SCAN+rVV10 single point, 24 runs: from 24 s (36 atoms, 1 k-point) to 47 s (48 atoms, 1 k-point) on 4 vCPUs (Intel Xeon), summing to 14 min.", "r²SCAN DFPT permittivity and Born charges with their ground state (12 atoms, 20 k-points, further k-points of its own for the field's response): 23 s on 16 vCPUs (Intel Xeon).", "phono3py and FourPhonon, phonon Boltzmann transport with three-phonon scattering and randomly sampled four-phonon processes, after a fit of force constants to given forces (12 atoms, 630 three-phonon q-points): 4.0 min on 16 vCPUs (Intel Xeon).", "Together these used 12 vCPU-hours."]}}